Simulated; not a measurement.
{"series": "A film of a polar (Pca2₁) fluorite-type crystal (001), 8 cation planes thick, at the polar bulk's lattice, between Mo(110) electrodes, with 1/2 O removed and 1/2 F added for each outermost cation at the top face", "what_changes": "the film", "about": "These values are gathered from the members' own records, and the series may have further members that aren't given here. A pair of members is compared in the methods that have both. The methods disagree on it if two put it in opposite orders, each by more than any stated margin, and it's otherwise too close to tell if one is within that margin. Signs are counted likewise. A percentage is null where the mean size is within the margin. Agreement between methods doesn't show that they're right.", "quantities": [{"quantity": "the electron barrier at the top electrode, with the polarisation pointing towards it, with HSE06's band edges, in eV", "methods_and_checks": ["Each is a shorted, periodic stack at 0 K, relaxed in r²SCAN+rVV10 in VASP from one domain, with interfaces that the learned potential PET-MAD proposed. The other methods are single points on that structure. The electrodes are strained onto the film, by amounts and in cells that can differ between members. An alloy is one ordered arrangement. A stack with an electrode of pure Fe, Co or Ni has collinear spin, and any other has no spin, even if it's magnetic. A barrier is the distance from the Fermi level to the film's band edge, extrapolated to its outermost cations along the straight line of the electrostatic potential at its middle's atoms, whose slope is the field. In a polar (001) fluorite that line is fitted with a tail from each face, which falls to 31% a plane, so its field is the one that the middle would have without the faces' distortions. The values with HSE06's edges are r²SCAN+rVV10's, moved by HSE06's shift of the edge in the film's bulk, so for one bulk their changes are r²SCAN+rVV10's own. These ideal interfaces miss our marks against measured ones, which are rough, oxidised and full of defects. Our 52 barriers with HSE06's edges are a mean of 0.6 eV (28%) off, counting three that we couldn't calculate as wholly wrong, and their changes between electrodes 0.47 eV (94%), with 71% of signs right. In GaN the Fermi level always came out too near the valence band, by up to 1.2 eV. In our own tests, HSE06 in the whole stack differed from its edges alone by a mean of 0.15 eV, and by up to 0.7 (25%). An electrode twice as thick moved two stacks' barriers by up to 0.07 eV (3%), and Quantum ESPRESSO matched VASP's PBEsol barriers to a mean of 0.01 eV (under 1%). Faces of nearly the same energy can have very different barriers, and the search can miss a lower one. Between HfO₂, Hf₀.₅Zr₀.₅O₂ and ZrO₂ on one electrode, beyond the usual shift between those films, 30% of the barriers differed by over 0.25 eV (14% of their mean), and the worst by 2.5 eV, which can reverse the change on switching. So such a difference may come from the face that was found, and not from the film or electrode."], "members": [{"member": "Hf₀.₅Zr₀.₅O₂", "note": "Its cell has 79 Å², with an electrode strained by up to 3%. The film is reconstructed at the face that the polarisation points towards, which can move a barrier by several tenths of an eV.", "HSE06's edges on r²SCAN+rVV10's line-up": 2.07}, {"member": "ZrO₂", "note": "Its cell has 80 Å², with an electrode strained by up to 3%. The film is reconstructed at the face that the polarisation points towards, which can move a barrier by several tenths of an eV.", "HSE06's edges on r²SCAN+rVV10's line-up": 2.04}]}, {"quantity": "the electron barrier at the top electrode, with the polarisation pointing towards it, in eV", "methods_and_checks": ["Each is a shorted, periodic stack at 0 K, relaxed in r²SCAN+rVV10 in VASP from one domain, with interfaces that the learned potential PET-MAD proposed. The other methods are single points on that structure. The electrodes are strained onto the film, by amounts and in cells that can differ between members. An alloy is one ordered arrangement. A stack with an electrode of pure Fe, Co or Ni has collinear spin, and any other has no spin, even if it's magnetic. A barrier is the distance from the Fermi level to the film's band edge, extrapolated to its outermost cations along the straight line of the electrostatic potential at its middle's atoms, whose slope is the field. In a polar (001) fluorite that line is fitted with a tail from each face, which falls to 31% a plane, so its field is the one that the middle would have without the faces' distortions. These ideal interfaces miss our marks against measured ones, which are rough, oxidised and full of defects. Our 52 barriers with HSE06's edges are a mean of 0.6 eV (28%) off, counting three that we couldn't calculate as wholly wrong, and their changes between electrodes 0.47 eV (94%), with 71% of signs right. In GaN the Fermi level always came out too near the valence band, by up to 1.2 eV. In our own tests, HSE06 in the whole stack differed from its edges alone by a mean of 0.15 eV, and by up to 0.7 (25%). An electrode twice as thick moved two stacks' barriers by up to 0.07 eV (3%), and Quantum ESPRESSO matched VASP's PBEsol barriers to a mean of 0.01 eV (under 1%). Faces of nearly the same energy can have very different barriers, and the search can miss a lower one. Between HfO₂, Hf₀.₅Zr₀.₅O₂ and ZrO₂ on one electrode, beyond the usual shift between those films, 30% of the barriers differed by over 0.25 eV (14% of their mean), and the worst by 2.5 eV, which can reverse the change on switching. So such a difference may come from the face that was found, and not from the film or electrode."], "members": [{"member": "Hf₀.₅Zr₀.₅O₂", "note": "Its cell has 79 Å², with an electrode strained by up to 3%. The film is reconstructed at the face that the polarisation points towards, which can move a barrier by several tenths of an eV.", "r²SCAN+rVV10": 1.64, "PBEsol": 1.38, "LDA": 1.33, "RPBE": 1.46, "TASK": 1.98}, {"member": "ZrO₂", "note": "Its cell has 80 Å², with an electrode strained by up to 3%. The film is reconstructed at the face that the polarisation points towards, which can move a barrier by several tenths of an eV.", "r²SCAN+rVV10": 1.63, "PBEsol": 1.37, "LDA": 1.33, "RPBE": 1.44, "TASK": 1.95}], "agreement": {"margin": 0.05, "all methods": {"on_each_member's_sign": {"agree": 2, "disagree": 0}, "on_each_pair's_order": {"agree": 0, "disagree": 0, "too_close_to_tell": 1}}, "PBEsol against r²SCAN+rVV10": {"on_each_member's_sign": {"agree": 2, "disagree": 0}, "on_each_pair's_order": {"agree": 0, "disagree": 0, "too_close_to_tell": 1}, "mean_difference": -0.26, "mean_absolute_difference_as_percent_of_the_mean_size": 15.9, "mean_absolute_difference_in_changes_between_members_as_percent_of_their_mean_size": null}, "LDA against r²SCAN+rVV10": {"on_each_member's_sign": {"agree": 2, "disagree": 0}, "on_each_pair's_order": {"agree": 0, "disagree": 0, "too_close_to_tell": 1}, "mean_difference": -0.305, "mean_absolute_difference_as_percent_of_the_mean_size": 18.7, "mean_absolute_difference_in_changes_between_members_as_percent_of_their_mean_size": null}, "RPBE against r²SCAN+rVV10": {"on_each_member's_sign": {"agree": 2, "disagree": 0}, "on_each_pair's_order": {"agree": 0, "disagree": 0, "too_close_to_tell": 1}, "mean_difference": -0.185, "mean_absolute_difference_as_percent_of_the_mean_size": 11.3, "mean_absolute_difference_in_changes_between_members_as_percent_of_their_mean_size": null}, "TASK against r²SCAN+rVV10": {"on_each_member's_sign": {"agree": 2, "disagree": 0}, "on_each_pair's_order": {"agree": 0, "disagree": 0, "too_close_to_tell": 1}, "mean_difference": 0.33, "mean_absolute_difference_as_percent_of_the_mean_size": 20.2, "mean_absolute_difference_in_changes_between_members_as_percent_of_their_mean_size": null}}}, {"quantity": "the electron barrier at the top electrode, with the polarisation pointing away from it, with HSE06's band edges, in eV", "methods_and_checks": ["Each is a shorted, periodic stack at 0 K, relaxed in r²SCAN+rVV10 in VASP from one domain, with interfaces that the learned potential PET-MAD proposed. The other methods are single points on that structure. The electrodes are strained onto the film, by amounts and in cells that can differ between members. An alloy is one ordered arrangement. A stack with an electrode of pure Fe, Co or Ni has collinear spin, and any other has no spin, even if it's magnetic. A barrier is the distance from the Fermi level to the film's band edge, extrapolated to its outermost cations along the straight line of the electrostatic potential at its middle's atoms, whose slope is the field. In a polar (001) fluorite that line is fitted with a tail from each face, which falls to 31% a plane, so its field is the one that the middle would have without the faces' distortions. The values with HSE06's edges are r²SCAN+rVV10's, moved by HSE06's shift of the edge in the film's bulk, so for one bulk their changes are r²SCAN+rVV10's own. These ideal interfaces miss our marks against measured ones, which are rough, oxidised and full of defects. Our 52 barriers with HSE06's edges are a mean of 0.6 eV (28%) off, counting three that we couldn't calculate as wholly wrong, and their changes between electrodes 0.47 eV (94%), with 71% of signs right. In GaN the Fermi level always came out too near the valence band, by up to 1.2 eV. In our own tests, HSE06 in the whole stack differed from its edges alone by a mean of 0.15 eV, and by up to 0.7 (25%). An electrode twice as thick moved two stacks' barriers by up to 0.07 eV (3%), and Quantum ESPRESSO matched VASP's PBEsol barriers to a mean of 0.01 eV (under 1%). Faces of nearly the same energy can have very different barriers, and the search can miss a lower one. Between HfO₂, Hf₀.₅Zr₀.₅O₂ and ZrO₂ on one electrode, beyond the usual shift between those films, 30% of the barriers differed by over 0.25 eV (14% of their mean), and the worst by 2.5 eV, which can reverse the change on switching. So such a difference may come from the face that was found, and not from the film or electrode."], "members": [{"member": "Hf₀.₅Zr₀.₅O₂", "note": "Its cell has 79 Å², with an electrode strained by up to 3%. The film is reconstructed at the face that the polarisation points towards, which can move a barrier by several tenths of an eV.", "HSE06's edges on r²SCAN+rVV10's line-up": 1.92}, {"member": "ZrO₂", "note": "Its cell has 80 Å², with an electrode strained by up to 3%. The film is reconstructed at the face that the polarisation points towards, which can move a barrier by several tenths of an eV.", "HSE06's edges on r²SCAN+rVV10's line-up": 1.8}]}, {"quantity": "the electron barrier at the top electrode, with the polarisation pointing away from it, in eV", "methods_and_checks": ["Each is a shorted, periodic stack at 0 K, relaxed in r²SCAN+rVV10 in VASP from one domain, with interfaces that the learned potential PET-MAD proposed. The other methods are single points on that structure. The electrodes are strained onto the film, by amounts and in cells that can differ between members. An alloy is one ordered arrangement. A stack with an electrode of pure Fe, Co or Ni has collinear spin, and any other has no spin, even if it's magnetic. A barrier is the distance from the Fermi level to the film's band edge, extrapolated to its outermost cations along the straight line of the electrostatic potential at its middle's atoms, whose slope is the field. In a polar (001) fluorite that line is fitted with a tail from each face, which falls to 31% a plane, so its field is the one that the middle would have without the faces' distortions. These ideal interfaces miss our marks against measured ones, which are rough, oxidised and full of defects. Our 52 barriers with HSE06's edges are a mean of 0.6 eV (28%) off, counting three that we couldn't calculate as wholly wrong, and their changes between electrodes 0.47 eV (94%), with 71% of signs right. In GaN the Fermi level always came out too near the valence band, by up to 1.2 eV. In our own tests, HSE06 in the whole stack differed from its edges alone by a mean of 0.15 eV, and by up to 0.7 (25%). An electrode twice as thick moved two stacks' barriers by up to 0.07 eV (3%), and Quantum ESPRESSO matched VASP's PBEsol barriers to a mean of 0.01 eV (under 1%). Faces of nearly the same energy can have very different barriers, and the search can miss a lower one. Between HfO₂, Hf₀.₅Zr₀.₅O₂ and ZrO₂ on one electrode, beyond the usual shift between those films, 30% of the barriers differed by over 0.25 eV (14% of their mean), and the worst by 2.5 eV, which can reverse the change on switching. So such a difference may come from the face that was found, and not from the film or electrode."], "members": [{"member": "Hf₀.₅Zr₀.₅O₂", "note": "Its cell has 79 Å², with an electrode strained by up to 3%. The film is reconstructed at the face that the polarisation points towards, which can move a barrier by several tenths of an eV.", "r²SCAN+rVV10": 1.5, "PBEsol": 1.26, "LDA": 1.21, "RPBE": 1.32, "TASK": 1.8}, {"member": "ZrO₂", "note": "Its cell has 80 Å², with an electrode strained by up to 3%. The film is reconstructed at the face that the polarisation points towards, which can move a barrier by several tenths of an eV.", "r²SCAN+rVV10": 1.39, "PBEsol": 1.17, "LDA": 1.13, "RPBE": 1.22, "TASK": 1.65}], "agreement": {"margin": 0.05, "all methods": {"on_each_member's_sign": {"agree": 2, "disagree": 0}, "on_each_pair's_order": {"agree": 1, "disagree": 0}}, "PBEsol against r²SCAN+rVV10": {"on_each_member's_sign": {"agree": 2, "disagree": 0}, "on_each_pair's_order": {"agree": 1, "disagree": 0}, "mean_difference": -0.23, "mean_absolute_difference_as_percent_of_the_mean_size": 15.9, "mean_absolute_difference_in_changes_between_members_as_percent_of_their_mean_size": 18.2}, "LDA against r²SCAN+rVV10": {"on_each_member's_sign": {"agree": 2, "disagree": 0}, "on_each_pair's_order": {"agree": 1, "disagree": 0}, "mean_difference": -0.275, "mean_absolute_difference_as_percent_of_the_mean_size": 19.0, "mean_absolute_difference_in_changes_between_members_as_percent_of_their_mean_size": 27.3}, "RPBE against r²SCAN+rVV10": {"on_each_member's_sign": {"agree": 2, "disagree": 0}, "on_each_pair's_order": {"agree": 1, "disagree": 0}, "mean_difference": -0.175, "mean_absolute_difference_as_percent_of_the_mean_size": 12.1, "mean_absolute_difference_in_changes_between_members_as_percent_of_their_mean_size": 9.1}, "TASK against r²SCAN+rVV10": {"on_each_member's_sign": {"agree": 2, "disagree": 0}, "on_each_pair's_order": {"agree": 1, "disagree": 0}, "mean_difference": 0.28, "mean_absolute_difference_as_percent_of_the_mean_size": 19.4, "mean_absolute_difference_in_changes_between_members_as_percent_of_their_mean_size": 36.4}}}, {"quantity": "the upward polarisation in the film's middle, as a share of the bulk's at the same strain, after relaxing from the upward state", "methods_and_checks": ["Each is a shorted, periodic stack at 0 K, relaxed in r²SCAN+rVV10 in VASP from one domain, with interfaces that the learned potential PET-MAD proposed. The other methods are single points on that structure. The electrodes are strained onto the film, by amounts and in cells that can differ between members. An alloy is one ordered arrangement. A stack with an electrode of pure Fe, Co or Ni has collinear spin, and any other has no spin, even if it's magnetic. The barriers' changes on switching also miss our mark. Eight are a mean of 0.7 eV (130%) from measured ones, which is worse than guessing no change. SrRuO₃'s screening length on BaTiO₃ is 2.1 and 3.4 times two measured ones. An electrode twice as thick moved two stacks' changes by 0.05 eV (14 and 10%). Faces of nearly the same energy can have very different barriers, and the search can miss a lower one. Between HfO₂, Hf₀.₅Zr₀.₅O₂ and ZrO₂ on one electrode, beyond the usual shift between those films, 30% of the barriers differed by over 0.25 eV (14% of their mean), and the worst by 2.5 eV, which can reverse the change on switching. So such a difference may come from the face that was found, and not from the film or electrode."], "members": [{"member": "Hf₀.₅Zr₀.₅O₂", "note": "Its cell has 79 Å², with an electrode strained by up to 3%. The film is reconstructed at the face that the polarisation points towards, which can move a barrier by several tenths of an eV.", "r²SCAN+rVV10": 1.0}, {"member": "ZrO₂", "note": "Its cell has 80 Å², with an electrode strained by up to 3%. The film is reconstructed at the face that the polarisation points towards, which can move a barrier by several tenths of an eV.", "r²SCAN+rVV10": 1.03}]}, {"quantity": "the downward polarisation in the film's middle, as a share of the bulk's at the same strain, after relaxing from the downward state", "methods_and_checks": ["Each is a shorted, periodic stack at 0 K, relaxed in r²SCAN+rVV10 in VASP from one domain, with interfaces that the learned potential PET-MAD proposed. The other methods are single points on that structure. The electrodes are strained onto the film, by amounts and in cells that can differ between members. An alloy is one ordered arrangement. A stack with an electrode of pure Fe, Co or Ni has collinear spin, and any other has no spin, even if it's magnetic. The barriers' changes on switching also miss our mark. Eight are a mean of 0.7 eV (130%) from measured ones, which is worse than guessing no change. SrRuO₃'s screening length on BaTiO₃ is 2.1 and 3.4 times two measured ones. An electrode twice as thick moved two stacks' changes by 0.05 eV (14 and 10%). Faces of nearly the same energy can have very different barriers, and the search can miss a lower one. Between HfO₂, Hf₀.₅Zr₀.₅O₂ and ZrO₂ on one electrode, beyond the usual shift between those films, 30% of the barriers differed by over 0.25 eV (14% of their mean), and the worst by 2.5 eV, which can reverse the change on switching. So such a difference may come from the face that was found, and not from the film or electrode."], "members": [{"member": "Hf₀.₅Zr₀.₅O₂", "note": "Its cell has 79 Å², with an electrode strained by up to 3%. The film is reconstructed at the face that the polarisation points towards, which can move a barrier by several tenths of an eV.", "r²SCAN+rVV10": 0.99}, {"member": "ZrO₂", "note": "Its cell has 80 Å², with an electrode strained by up to 3%. The film is reconstructed at the face that the polarisation points towards, which can move a barrier by several tenths of an eV.", "r²SCAN+rVV10": 0.99}]}, {"quantity": "the top electrode's electron barrier with the polarisation pointing away from it, less that with it pointing towards it, in eV", "methods_and_checks": ["Each is a shorted, periodic stack at 0 K, relaxed in r²SCAN+rVV10 in VASP from one domain, with interfaces that the learned potential PET-MAD proposed. The other methods are single points on that structure. The electrodes are strained onto the film, by amounts and in cells that can differ between members. An alloy is one ordered arrangement. A stack with an electrode of pure Fe, Co or Ni has collinear spin, and any other has no spin, even if it's magnetic. A barrier is the distance from the Fermi level to the film's band edge, extrapolated to its outermost cations along the straight line of the electrostatic potential at its middle's atoms, whose slope is the field. In a polar (001) fluorite that line is fitted with a tail from each face, which falls to 31% a plane, so its field is the one that the middle would have without the faces' distortions. A cubic electrode on a perovskite starts from one registry in both polarities, and otherwise each polarity has its own lowest interfaces. A change in their bonding can outweigh the imperfect screening, and reverse the sign. The barriers' changes on switching also miss our mark. Eight are a mean of 0.7 eV (130%) from measured ones, which is worse than guessing no change. SrRuO₃'s screening length on BaTiO₃ is 2.1 and 3.4 times two measured ones. An electrode twice as thick moved two stacks' changes by 0.05 eV (14 and 10%). Faces of nearly the same energy can have very different barriers, and the search can miss a lower one. Between HfO₂, Hf₀.₅Zr₀.₅O₂ and ZrO₂ on one electrode, beyond the usual shift between those films, 30% of the barriers differed by over 0.25 eV (14% of their mean), and the worst by 2.5 eV, which can reverse the change on switching. So such a difference may come from the face that was found, and not from the film or electrode."], "members": [{"member": "Hf₀.₅Zr₀.₅O₂", "note": "Its cell has 79 Å², with an electrode strained by up to 3%. The film is reconstructed at the face that the polarisation points towards, which can move a barrier by several tenths of an eV.", "r²SCAN+rVV10": -0.14, "PBEsol": -0.12, "LDA": -0.13, "RPBE": -0.14, "TASK": -0.18}, {"member": "ZrO₂", "note": "Its cell has 80 Å², with an electrode strained by up to 3%. The film is reconstructed at the face that the polarisation points towards, which can move a barrier by several tenths of an eV.", "r²SCAN+rVV10": -0.24, "PBEsol": -0.2, "LDA": -0.19, "RPBE": -0.22, "TASK": -0.3}], "agreement": {"margin": 0.05, "all methods": {"on_each_member's_sign": {"agree": 2, "disagree": 0}, "on_each_pair's_order": {"agree": 1, "disagree": 0}}, "PBEsol against r²SCAN+rVV10": {"on_each_member's_sign": {"agree": 2, "disagree": 0}, "on_each_pair's_order": {"agree": 1, "disagree": 0}, "mean_difference": 0.03, "mean_absolute_difference_as_percent_of_the_mean_size": 15.8, "mean_absolute_difference_in_changes_between_members_as_percent_of_their_mean_size": 20.0}, "LDA against r²SCAN+rVV10": {"on_each_member's_sign": {"agree": 2, "disagree": 0}, "on_each_pair's_order": {"agree": 1, "disagree": 0}, "mean_difference": 0.03, "mean_absolute_difference_as_percent_of_the_mean_size": 15.8, "mean_absolute_difference_in_changes_between_members_as_percent_of_their_mean_size": 40.0}, "RPBE against r²SCAN+rVV10": {"on_each_member's_sign": {"agree": 2, "disagree": 0}, "on_each_pair's_order": {"agree": 1, "disagree": 0}, "mean_difference": 0.01, "mean_absolute_difference_as_percent_of_the_mean_size": 5.3, "mean_absolute_difference_in_changes_between_members_as_percent_of_their_mean_size": 20.0}, "TASK against r²SCAN+rVV10": {"on_each_member's_sign": {"agree": 2, "disagree": 0}, "on_each_pair's_order": {"agree": 1, "disagree": 0}, "mean_difference": -0.05, "mean_absolute_difference_as_percent_of_the_mean_size": 26.3, "mean_absolute_difference_in_changes_between_members_as_percent_of_their_mean_size": 20.0}}}, {"quantity": "the top electrode's effective screening length, in Å", "methods_and_checks": ["Each is a shorted, periodic stack at 0 K, relaxed in r²SCAN+rVV10 in VASP from one domain, with interfaces that the learned potential PET-MAD proposed. The other methods are single points on that structure. The electrodes are strained onto the film, by amounts and in cells that can differ between members. An alloy is one ordered arrangement. A stack with an electrode of pure Fe, Co or Ni has collinear spin, and any other has no spin, even if it's magnetic. A barrier is the distance from the Fermi level to the film's band edge, extrapolated to its outermost cations along the straight line of the electrostatic potential at its middle's atoms, whose slope is the field. In a polar (001) fluorite that line is fitted with a tail from each face, which falls to 31% a plane, so its field is the one that the middle would have without the faces' distortions. The effective screening length is ε₀ times the barrier's change on switching, over the displacement field's. A cubic electrode on a perovskite starts from one registry in both polarities, and otherwise each polarity has its own lowest interfaces. A change in their bonding can outweigh the imperfect screening, and reverse the sign. The barriers' changes on switching also miss our mark. Eight are a mean of 0.7 eV (130%) from measured ones, which is worse than guessing no change. SrRuO₃'s screening length on BaTiO₃ is 2.1 and 3.4 times two measured ones. An electrode twice as thick moved two stacks' changes by 0.05 eV (14 and 10%). Faces of nearly the same energy can have very different barriers, and the search can miss a lower one. Between HfO₂, Hf₀.₅Zr₀.₅O₂ and ZrO₂ on one electrode, beyond the usual shift between those films, 30% of the barriers differed by over 0.25 eV (14% of their mean), and the worst by 2.5 eV, which can reverse the change on switching. So such a difference may come from the face that was found, and not from the film or electrode."], "members": [{"member": "Hf₀.₅Zr₀.₅O₂", "note": "Its cell has 79 Å², with an electrode strained by up to 3%. The film is reconstructed at the face that the polarisation points towards, which can move a barrier by several tenths of an eV.", "r²SCAN+rVV10": -0.011}, {"member": "ZrO₂", "note": "Its cell has 80 Å², with an electrode strained by up to 3%. The film is reconstructed at the face that the polarisation points towards, which can move a barrier by several tenths of an eV.", "r²SCAN+rVV10": -0.019}]}, {"quantity": "the built-in voltage, as the top's electron barrier less the bottom's at no displacement field, in V", "methods_and_checks": ["Each is a shorted, periodic stack at 0 K, relaxed in r²SCAN+rVV10 in VASP from one domain, with interfaces that the learned potential PET-MAD proposed. The other methods are single points on that structure. The electrodes are strained onto the film, by amounts and in cells that can differ between members. An alloy is one ordered arrangement. A stack with an electrode of pure Fe, Co or Ni has collinear spin, and any other has no spin, even if it's magnetic. A barrier is the distance from the Fermi level to the film's band edge, extrapolated to its outermost cations along the straight line of the electrostatic potential at its middle's atoms, whose slope is the field. In a polar (001) fluorite that line is fitted with a tail from each face, which falls to 31% a plane, so its field is the one that the middle would have without the faces' distortions. The four built-in voltages that we checked against measurements were a mean of 1.3 V (about 190%) off, and two had the wrong sign. Faces of nearly the same energy can have very different barriers, and the search can miss a lower one. Between HfO₂, Hf₀.₅Zr₀.₅O₂ and ZrO₂ on one electrode, beyond the usual shift between those films, 30% of the barriers differed by over 0.25 eV (14% of their mean), and the worst by 2.5 eV, which can reverse the change on switching. So such a difference may come from the face that was found, and not from the film or electrode."], "members": [{"member": "Hf₀.₅Zr₀.₅O₂", "note": "Its cell has 79 Å², with an electrode strained by up to 3%. The film is reconstructed at the face that the polarisation points towards, which can move a barrier by several tenths of an eV.", "r²SCAN+rVV10": 0.02, "PBEsol": 0.01, "LDA": 0.01, "RPBE": 0.01, "TASK": 0.02}, {"member": "ZrO₂", "note": "Its cell has 80 Å², with an electrode strained by up to 3%. The film is reconstructed at the face that the polarisation points towards, which can move a barrier by several tenths of an eV.", "r²SCAN+rVV10": 0.06, "PBEsol": 0.05, "LDA": 0.06, "RPBE": 0.06, "TASK": 0.06}], "agreement": {"margin": 0.05, "all methods": {"on_each_member's_sign": {"agree": 0, "disagree": 0, "too_close_to_tell": 2}, "on_each_pair's_order": {"agree": 0, "disagree": 0, "too_close_to_tell": 1}}, "PBEsol against r²SCAN+rVV10": {"on_each_member's_sign": {"agree": 0, "disagree": 0, "too_close_to_tell": 2}, "on_each_pair's_order": {"agree": 0, "disagree": 0, "too_close_to_tell": 1}, "mean_difference": -0.01, "mean_absolute_difference_as_percent_of_the_mean_size": null, "mean_absolute_difference_in_changes_between_members_as_percent_of_their_mean_size": null}, "LDA against r²SCAN+rVV10": {"on_each_member's_sign": {"agree": 1, "disagree": 0, "too_close_to_tell": 1}, "on_each_pair's_order": {"agree": 0, "disagree": 0, "too_close_to_tell": 1}, "mean_difference": -0.005, "mean_absolute_difference_as_percent_of_the_mean_size": null, "mean_absolute_difference_in_changes_between_members_as_percent_of_their_mean_size": null}, "RPBE against r²SCAN+rVV10": {"on_each_member's_sign": {"agree": 1, "disagree": 0, "too_close_to_tell": 1}, "on_each_pair's_order": {"agree": 0, "disagree": 0, "too_close_to_tell": 1}, "mean_difference": -0.005, "mean_absolute_difference_as_percent_of_the_mean_size": null, "mean_absolute_difference_in_changes_between_members_as_percent_of_their_mean_size": null}, "TASK against r²SCAN+rVV10": {"on_each_member's_sign": {"agree": 1, "disagree": 0, "too_close_to_tell": 1}, "on_each_pair's_order": {"agree": 0, "disagree": 0, "too_close_to_tell": 1}, "mean_difference": 0.0, "mean_absolute_difference_as_percent_of_the_mean_size": null, "mean_absolute_difference_in_changes_between_members_as_percent_of_their_mean_size": null}}}, {"quantity": "the energy polarised upwards less downwards, in J/m²", "methods_and_checks": ["Each is a shorted, periodic stack at 0 K, relaxed in r²SCAN+rVV10 in VASP from one domain, with interfaces that the learned potential PET-MAD proposed. The other methods are single points on that structure. The electrodes are strained onto the film, by amounts and in cells that can differ between members. An alloy is one ordered arrangement. A stack with an electrode of pure Fe, Co or Ni has collinear spin, and any other has no spin, even if it's magnetic. These energies have no measured values to be checked against. Faces of nearly the same energy can have very different barriers, and the search can miss a lower one. Between HfO₂, Hf₀.₅Zr₀.₅O₂ and ZrO₂ on one electrode, beyond the usual shift between those films, 30% of the barriers differed by over 0.25 eV (14% of their mean), and the worst by 2.5 eV, which can reverse the change on switching. So such a difference may come from the face that was found, and not from the film or electrode."], "members": [{"member": "Hf₀.₅Zr₀.₅O₂", "note": "Its cell has 79 Å², with an electrode strained by up to 3%. The film is reconstructed at the face that the polarisation points towards, which can move a barrier by several tenths of an eV.", "r²SCAN+rVV10": -0.14, "PBEsol": -0.14, "LDA": -0.15, "RPBE": -0.11}, {"member": "ZrO₂", "note": "Its cell has 80 Å², with an electrode strained by up to 3%. The film is reconstructed at the face that the polarisation points towards, which can move a barrier by several tenths of an eV.", "r²SCAN+rVV10": -0.16, "PBEsol": -0.15, "LDA": -0.15, "RPBE": -0.13}], "agreement": {"margin": 0.03, "all methods": {"on_each_member's_sign": {"agree": 2, "disagree": 0}, "on_each_pair's_order": {"agree": 0, "disagree": 0, "too_close_to_tell": 1}}, "PBEsol against r²SCAN+rVV10": {"on_each_member's_sign": {"agree": 2, "disagree": 0}, "on_each_pair's_order": {"agree": 0, "disagree": 0, "too_close_to_tell": 1}, "mean_difference": 0.005, "mean_absolute_difference_as_percent_of_the_mean_size": 3.3, "mean_absolute_difference_in_changes_between_members_as_percent_of_their_mean_size": null}, "LDA against r²SCAN+rVV10": {"on_each_member's_sign": {"agree": 2, "disagree": 0}, "on_each_pair's_order": {"agree": 0, "disagree": 0, "too_close_to_tell": 1}, "mean_difference": 0.0, "mean_absolute_difference_as_percent_of_the_mean_size": 6.7, "mean_absolute_difference_in_changes_between_members_as_percent_of_their_mean_size": null}, "RPBE against r²SCAN+rVV10": {"on_each_member's_sign": {"agree": 2, "disagree": 0}, "on_each_pair's_order": {"agree": 0, "disagree": 0, "too_close_to_tell": 1}, "mean_difference": 0.03, "mean_absolute_difference_as_percent_of_the_mean_size": 20.0, "mean_absolute_difference_in_changes_between_members_as_percent_of_their_mean_size": null}}}, {"quantity": "the energy of the change, with the film polarised upwards, in eV for each atom or OH added, removed or replaced, against the gases' molecules", "methods_and_checks": ["Each is a shorted, periodic stack at 0 K, relaxed in r²SCAN+rVV10 in VASP from one domain, with interfaces that the learned potential PET-MAD proposed. The other methods are single points on that structure. The electrodes are strained onto the film, by amounts and in cells that can differ between members. An alloy is one ordered arrangement. A stack with an electrode of pure Fe, Co or Ni has collinear spin, and any other has no spin, even if it's magnetic. These energies have no measured values to be checked against. Faces of nearly the same energy can have very different barriers, and the search can miss a lower one. Between HfO₂, Hf₀.₅Zr₀.₅O₂ and ZrO₂ on one electrode, beyond the usual shift between those films, 30% of the barriers differed by over 0.25 eV (14% of their mean), and the worst by 2.5 eV, which can reverse the change on switching. So such a difference may come from the face that was found, and not from the film or electrode."], "members": [{"member": "Hf₀.₅Zr₀.₅O₂", "note": "Its cell has 79 Å², with an electrode strained by up to 3%. The film is reconstructed at the face that the polarisation points towards, which can move a barrier by several tenths of an eV.", "r²SCAN+rVV10": 0.1, "PBEsol": 0.28, "LDA": 0.35, "RPBE": 0.15}, {"member": "ZrO₂", "note": "Its cell has 80 Å², with an electrode strained by up to 3%. The film is reconstructed at the face that the polarisation points towards, which can move a barrier by several tenths of an eV.", "r²SCAN+rVV10": 0.03, "PBEsol": 0.24, "LDA": 0.32, "RPBE": 0.07}], "agreement": {"margin": 0.05, "all methods": {"on_each_member's_sign": {"agree": 1, "disagree": 0, "too_close_to_tell": 1}, "on_each_pair's_order": {"agree": 0, "disagree": 0, "too_close_to_tell": 1}}, "PBEsol against r²SCAN+rVV10": {"on_each_member's_sign": {"agree": 1, "disagree": 0, "too_close_to_tell": 1}, "on_each_pair's_order": {"agree": 0, "disagree": 0, "too_close_to_tell": 1}, "mean_difference": 0.195, "mean_absolute_difference_as_percent_of_the_mean_size": 300.0, "mean_absolute_difference_in_changes_between_members_as_percent_of_their_mean_size": 42.9}, "LDA against r²SCAN+rVV10": {"on_each_member's_sign": {"agree": 1, "disagree": 0, "too_close_to_tell": 1}, "on_each_pair's_order": {"agree": 0, "disagree": 0, "too_close_to_tell": 1}, "mean_difference": 0.27, "mean_absolute_difference_as_percent_of_the_mean_size": 415.4, "mean_absolute_difference_in_changes_between_members_as_percent_of_their_mean_size": 57.1}, "RPBE against r²SCAN+rVV10": {"on_each_member's_sign": {"agree": 1, "disagree": 0, "too_close_to_tell": 1}, "on_each_pair's_order": {"agree": 1, "disagree": 0}, "mean_difference": 0.045, "mean_absolute_difference_as_percent_of_the_mean_size": 69.2, "mean_absolute_difference_in_changes_between_members_as_percent_of_their_mean_size": 14.3}}}, {"quantity": "the energy of the change, with the film polarised downwards, in eV for each atom or OH added, removed or replaced, against the gases' molecules", "methods_and_checks": ["Each is a shorted, periodic stack at 0 K, relaxed in r²SCAN+rVV10 in VASP from one domain, with interfaces that the learned potential PET-MAD proposed. The other methods are single points on that structure. The electrodes are strained onto the film, by amounts and in cells that can differ between members. An alloy is one ordered arrangement. A stack with an electrode of pure Fe, Co or Ni has collinear spin, and any other has no spin, even if it's magnetic. These energies have no measured values to be checked against. Faces of nearly the same energy can have very different barriers, and the search can miss a lower one. Between HfO₂, Hf₀.₅Zr₀.₅O₂ and ZrO₂ on one electrode, beyond the usual shift between those films, 30% of the barriers differed by over 0.25 eV (14% of their mean), and the worst by 2.5 eV, which can reverse the change on switching. So such a difference may come from the face that was found, and not from the film or electrode."], "members": [{"member": "Hf₀.₅Zr₀.₅O₂", "note": "Its cell has 79 Å², with an electrode strained by up to 3%. The film is reconstructed at the face that the polarisation points towards, which can move a barrier by several tenths of an eV.", "r²SCAN+rVV10": 0.32, "PBEsol": 0.52, "LDA": 0.59, "RPBE": 0.33}, {"member": "ZrO₂", "note": "Its cell has 80 Å², with an electrode strained by up to 3%. The film is reconstructed at the face that the polarisation points towards, which can move a barrier by several tenths of an eV.", "r²SCAN+rVV10": 0.29, "PBEsol": 0.49, "LDA": 0.57, "RPBE": 0.28}], "agreement": {"margin": 0.05, "all methods": {"on_each_member's_sign": {"agree": 2, "disagree": 0}, "on_each_pair's_order": {"agree": 0, "disagree": 0, "too_close_to_tell": 1}}, "PBEsol against r²SCAN+rVV10": {"on_each_member's_sign": {"agree": 2, "disagree": 0}, "on_each_pair's_order": {"agree": 0, "disagree": 0, "too_close_to_tell": 1}, "mean_difference": 0.2, "mean_absolute_difference_as_percent_of_the_mean_size": 65.6, "mean_absolute_difference_in_changes_between_members_as_percent_of_their_mean_size": null}, "LDA against r²SCAN+rVV10": {"on_each_member's_sign": {"agree": 2, "disagree": 0}, "on_each_pair's_order": {"agree": 0, "disagree": 0, "too_close_to_tell": 1}, "mean_difference": 0.275, "mean_absolute_difference_as_percent_of_the_mean_size": 90.2, "mean_absolute_difference_in_changes_between_members_as_percent_of_their_mean_size": null}, "RPBE against r²SCAN+rVV10": {"on_each_member's_sign": {"agree": 2, "disagree": 0}, "on_each_pair's_order": {"agree": 0, "disagree": 0, "too_close_to_tell": 1}, "mean_difference": 0.0, "mean_absolute_difference_as_percent_of_the_mean_size": 3.3, "mean_absolute_difference_in_changes_between_members_as_percent_of_their_mean_size": null}}}]}